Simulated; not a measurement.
{"formula": "KSi2P3", "space_group": "C2/c", "property": "the band gap in LAK, TASK, mTASK or HLE17, semilocal stand-ins for a hybrid", "method": {"name": "a meta-GGA made for gaps, starting from the crystal as relaxed in r²SCAN", "program": "VASP 6.6.1", "settings": {"functional": "mTASK"}, "run_in": "mTASK", "in_general": "Each meta-GGA is self-consistent on the ground state's structure and magnetic order, without spin–orbit coupling. Against measured gaps, our mean signed errors for s–p semiconductors and for insulators over 4.5 eV were: TASK +0.1 and −0.5 eV, mTASK +0.4 and +0.5, LAK −0.2 and −2.4, HLE17 −0.3 and −1.7, and r²SCAN −0.6 and −2.5. All were low for oxides with empty d shells, and TASK averaged −0.7 in oxides and fluorides. VASP gives the levels, and our own scripts find the band edges. Any check in GPAW calls Libxc through a wrapper of our own for LAK and HLE17, and makes some of its PAW files afresh."}, "values": {"band_gap_in_mTASK_in_eV": 1.87, "excess_of_the_least_direct_gap_over_the_band_gap_in_mTASK_in_eV": 0.07}, "structure": {"cell": {"a": 10.17, "b": 10.169, "c": 21.15, "beta": 96.91}, "sites": [["K", "8f", 0.0791, 0.1877, 0.0678], ["K", "8f", 0.1703, 0.4371, 0.432], ["Si", "4e", 0, 0.0605, 0.25], ["Si", "4e", 0, 0.5643, 0.25], ["Si", "8f", 0.0311, 0.1876, 0.874], ["Si", "8f", 0.2191, 0.4376, 0.6265], ["Si", "8f", 0.2481, 0.1876, 0.75], ["P", "8f", 0.0786, 0.3129, 0.5637], ["P", "8f", 0.1019, 0.4306, 0.185], ["P", "8f", 0.1155, 0.0554, 0.6838], ["P", "8f", 0.1345, 0.1942, 0.3151], ["P", "8f", 0.1487, 0.3197, 0.8162], ["P", "8f", 0.1719, 0.0624, 0.9364]], "relaxed_in": "r²SCAN", "starting_structure": "a measured one from the Crystallography Open Database"}, "notes_on_the_results": {"notes": ["Band gap in mTASK, by VASP, on the structure that r²SCAN gave: 1.87 eV, indirect, from a point near k = (0, 0.53, 0) to Γ. The least direct gap is 1.95 eV, at Γ. Here k is in the reciprocal axes of the conventional cell.", "Band gap in r²SCAN itself, by our DFT code in the ground state: 1.23 eV, indirect, from a point near k = (0.27, 0.27, 0) to Γ."]}, "run_times": {"this_calculation": ["VASP, mTASK ground state and band-edge search (48 atoms, 15 k-points): 63 min on 16 vCPUs (Intel Xeon)."]}}